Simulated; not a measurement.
{"formula": "HfO2", "space_group": "Fm-3m", "property": "Seebeck coefficient against doping and temperature", "of": {"carriers": "holes"}, "method": {"name": "Boltzmann equation at a constant relaxation time, on r²SCAN's bands with spin–orbit coupling", "program": "The DFT code and BoltzTraP2 26.3.1"}, "notes": ["BoltzTraP2 interpolated the bands from 206 k-points that symmetry leaves distinct, and misses further points near the edges by about 1 meV.", "Each mass is that of one parabolic band with as many holes and the same conductivity or Seebeck coefficient.", "While one sign of carrier conducts, the coefficient depends on how the relaxation time changes with energy, and not on its length. The second set of values has scattering in proportion to the density of states, which in doped crystals missed measurements by more, nearly always falling short, and sometimes had the wrong sign.", "Doping only moves the Fermi level in the static crystal's bands, which is crude at 10²¹ per cm³. Phonon drag and polarons are left out, and whether the crystal can be so doped or so heated isn't calculated.", "The remaining notes are on the crystal's structure and ground state.", "The gap in r²SCAN is typically 20 to 30% too narrow, by our tests."], "caution": "Some of these results are doubtful; see the notes after them.", "values": {"net_doping_per_cm3": [1e+18, 1e+19, 1e+20, 1e+21], "seebeck_coefficient_microvolt_per_K": {"300 K": [626, 428, 236, 84], "600 K": [720, 522, 326, 147], "900 K": [774, 576, 378, 190]}, "seebeck_coefficient_with_scattering_by_density_of_states_microvolt_per_K": {"300 K": [575, 378, 190, 50], "600 K": [667, 469, 274, 105], "900 K": [723, 525, 329, 150]}, "conductivity_over_relaxation_time_1e18_per_ohm_m_s": {"300 K": [0.038, 0.38, 3.8, 37], "600 K": [0.037, 0.37, 3.7, 36], "900 K": [0.036, 0.36, 3.6, 35]}, "fermi_level_below_the_valence_band_top_eV": {"300 K": [-0.12, -0.06, 0.0, 0.12], "600 K": [-0.3, -0.18, -0.06, 0.1], "900 K": [-0.5, -0.32, -0.14, 0.07]}, "conductivity_mass_in_electron_masses": {"300 K": [0.73, 0.73, 0.74, 0.76], "600 K": [0.76, 0.76, 0.76, 0.78], "900 K": [0.79, 0.79, 0.79, 0.81]}, "seebeck_mass_in_electron_masses": {"300 K": [2.8, 2.8, 2.8, 2.9], "600 K": [2.9, 2.9, 2.9, 3.0], "900 K": [2.9, 2.9, 2.9, 2.9]}, "highest_power_factor_over_relaxation_time_1e10_W_per_m_K2_s": {"300 K": 27, "600 K": 78, "900 K": 130}, "doping_at_that_power_factor_per_cm3": {"300 K": 4e+20, "600 K": 1e+21, "900 K": 1e+21}, "seebeck_coefficient_at_that_power_factor_microvolt_per_K": {"300 K": 127, "600 K": 147, "900 K": 190}, "gap_of_these_bands_eV": 4.31}, "structure": {"cell": {"a": 5.058}, "sites": [["Hf", "4a", 0, 0, 0], ["O", "8c", 0.25, 0.25, 0.25]], "relaxed_in": "r²SCAN", "starting_structure": "a calculated one from the Materials Project"}, "ground_state": {"method": "r²SCAN", "program": "dft", "energy_above_hull_meV_per_atom": 81, "magnetic_order": "none"}, "notes_on_the_results": {"notes": ["The bands have a gap of 4.31 eV, against a gap of 4.30 eV without spin–orbit coupling.", "Within 0.3 eV of their top, the valence bands have maxima at X (3 valleys). Valleys with a barrier of under 15 meV between them count as one.", "The highest power factor is sought among the dopings of 10¹⁷ to 10²¹ per cm³ that give the coefficient the carriers' own sign, and leave the Fermi level within 0.5 eV of the gap. At 600 and 900 K it is still rising at one of those limits.", "The remaining notes are on the crystal's structure and ground state.", "The crystal lies 81 meV per atom above another structure of this formula, a measured one (COD 1528988) in space group P2_1/c."], "on_the_method": {"known_error": "In our only tests with gaps over 1 eV in r²SCAN, on three oxides and TiCoSb, whose gaps reach 2.2 eV, it fell short of all 14 measured coefficients, typically by a third."}}, "run_times": {"this_property": ["r²SCAN+SOC single point with band energies, 3 runs (3 atoms, 7×7×7 k-mesh): from 7 s (bands at 56 k-points) to 9 s (bands at 96 k-points) on 4 vCPUs (AMD EPYC), summing to 24 s.", "BoltzTraP2, band interpolation and Boltzmann transport (3 atoms, 5 bands, 206 irreducible k-points): 9 s on 4 vCPUs (AMD EPYC).", "BoltzTraP2, band interpolation and search for valleys (3 atoms, 5 bands, 206 irreducible k-points): 6 s on 4 vCPUs (AMD EPYC).", "Together these used 2.6 vCPU-minutes."]}}